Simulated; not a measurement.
{"formula": "Tl4CeS4", "space_group": "C2/m", "property": "orbital make-up of the electronic states", "method": {"name": "r²SCAN+rVV10, with Löwdin's projections of the states", "program": "our DFT code", "known_error": "In our tests on 61 crystals, our DFT code and VASP agreed within 0.05 eV on a centre and 1 point on a share nine times in ten, but another choice of orbitals often changes a share by 10 to 60% of itself, and typically moves a centre by 0.1 eV, or by 0.3 for an early metal's d and 0.7 for a metal's p."}, "notes": ["Our DFT code projects the states on free atoms' orbitals, made orthogonal by Löwdin's method, and our own script averages over energy, so counts and shares are approximate.", "A shell's centre is the mean energy of the middle 80% of its filled states, over all its element's atoms, and its marks are the means around their 10% and 90% points. Its count includes its share of the bonds, so a formally empty shell has one too.", "Energies are from the valence-band top, and states are counted down to −12 eV, or −17 for Tl 6s, Tl 6p, Ce 5d and S 3p. A shell may have gaps between its marks, so its centre is a mean and needn't be a level. Weight in a distant band can pull a mark far out, and the centre too.", "The shares of the highest filled and the lowest empty state are means over any states that are degenerate with them. Those within 0.3 eV can differ, since a flatter band nearby can outweigh that state.", "The rest of the states lies in shells that aren't named, such as most elements' outer s, or in no orbital, as between the atoms. Most metals' empty p shells aren't projected on, so their neighbours' counts and shares take in part of that weight.", "The d shell of Ce is wide enough to take in part of the neighbours' states, so its weight in the filled states can be too high.", "These states are calculated without spin–orbit coupling, which would split Ce 4f and Tl 6p.", "The remaining notes are on the crystal's structure and ground state.", "r²SCAN leaves the 4f electron of trivalent Ce at the Fermi level, which can make an insulator a metal. A partly filled 4f shell has several states in r²SCAN, and a calculation can end in one that is up to 0.1 eV per atom above the lowest.", "Without spin–orbit coupling, a narrow gap in r²SCAN+rVV10 of a compound of Sb, Te, Hg or Tl can be too wide as well as too narrow.", "With spin–orbit coupling a gap in r²SCAN+rVV10 is usually too narrow, so it needn't be nearer the real one than the gap without."], "caution": "The crystal's structure or ground state is in some doubt; see the notes after the results.", "structure": {"cell": {"a": 13.709, "b": 4.127, "c": 10.337, "beta": 121.16}, "sites": [["Tl", "4i", 0.1892, 0, 0.763], ["Tl", "4i", 0.4165, 0, 0.5996], ["Ce", "2a", 0, 0, 0], ["S", "4i", 0.1712, 0, 0.2917], ["S", "4i", 0.3948, 0, 0.058]], "relaxed_in": "r²SCAN+rVV10", "starting_structure": "a calculated one from the Alexandria database"}, "values": {"filled_shells": {"Tl 6s": {"electrons_per_atom": 1.8, "centre_eV": -4.18, "lower_mark_eV": -6.1, "upper_mark_eV": -0.7}, "Tl 6p": {"electrons_per_atom": 1.0, "centre_eV": null, "lower_mark_eV": null, "upper_mark_eV": -1.0}, "Ce 5d": {"electrons_per_atom": 2.1, "centre_eV": null, "lower_mark_eV": null, "upper_mark_eV": -1.1}, "Ce 4f": {"electrons_per_atom": 1.0, "centre_eV": -1.08, "lower_mark_eV": -2.2, "upper_mark_eV": -0.4}, "S 3p": {"electrons_per_atom": 4.5, "centre_eV": -1.92, "lower_mark_eV": -4.3, "upper_mark_eV": -0.8}}, "shares_within_0.3_eV_of_the_valence_band_top_percent": {"S 3p": 51, "Tl 6s": 27, "Ce 4f": 10, "Tl 6p": 7, "Ce 5d": 3, "the rest": 2}, "shares_within_0.3_eV_of_the_conduction_band_bottom_percent": {"Ce 4f": 96, "S 3p": 2, "Tl 6p": 1, "Ce 5d": 1}, "shares_of_the_highest_filled_state_percent": {"S 3p": 50, "Tl 6s": 30, "Ce 4f": 12, "Tl 6p": 6, "Ce 5d": 1, "the rest": 2}, "shares_of_the_lowest_empty_state_percent": {"Ce 4f": 99}}, "ground_state": {"method": "r²SCAN+rVV10", "program": "our DFT code", "energy_above_hull_meV_per_atom": 0, "magnetic_order": "none"}, "notes_on_the_results": {"notes": ["Part of Tl 6p lies far down, among the s bands, which pull its lower mark down to −11.8 eV, and can pull its centre too, which comes out at −3.75 eV, so neither is given as a value.", "Part of Ce 5d lies far down, among the s bands, which pull its lower mark down to −11.9 eV, and can pull its centre too, which comes out at −3.68 eV, so neither is given as a value.", "The remaining notes are on the crystal's structure and ground state.", "Its Ce comes out tetravalent, with no moment, which is doubtful in a compound without N, O, F or Cl: in our tests Ce was trivalent in all 30 such compounds that had a gap and a measured structure, though most of their formulas ask for that. So the real crystal, if it exists, may have moments on Ce, and then a narrower gap or none, whatever the method's usual error."]}, "run_times": {"this_property": ["Our DFT code, r²SCAN+rVV10 single point with density of states (9 atoms, 8×8×8 k-mesh, 15×15×15 k-mesh for the density of states): 2.0 min on 16 vCPUs (Intel Xeon)."]}}